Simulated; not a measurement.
{"formula": "Mg4GeSi", "space_group": "P4/mmm", "property": "lattice thermal conductivity", "of": {"temperature_K": 300}, "method": {"name": "the phonons' Boltzmann equation with three-phonon, four-phonon and isotope scattering, and wave-like tunnelling between branches, on forces from r²SCAN", "program": "The DFT code, phono3py 4.13 and FourPhonon 1.3, with our own scripts for the force constants", "known_error": "In our test of r²SCAN near 300 K on 44 crystals that are bonded in three dimensions, it lay typically 13% above single crystals' measured values and 50% above polycrystals', and one in ten was off by a factor of 2."}, "notes": ["Ge and Si are ordered here on sites with like surroundings, over which a real sample may mix them at random. The conductivity is the ordered model's. Scattering by disorder is left out, so the disordered alloy's may be several times lower, above all where it mixes unlike masses.", "The conductivity is a mean over directions, for the perfect lattice as it is at 0 K, whether or not that survives to this temperature.", "The force constants were fitted to the forces in 108 randomly displaced supercells, with Born charges found by perturbation theory with r²SCAN.", "The strongest bonds set the cubic forces' share, which says little of a loosely held atom.", "The carriers' medians are weighted by the heat that each mode carries, and that of the free path needn't be the product of the other two. These medians follow whichever modes still carry the heat, so more scattering can raise them.", "Branches are counted from the lowest at each wavevector.", "The phonons' mesh has 2,025 wavevectors, and a listed mode's share of the heat is that of all its equivalent wavevectors together. The modes nearest Γ also stand for the longer waves that the mesh misses, so their shares, and those of the lowest frequencies, depend on the mesh.", "Tunnelling between branches is in the conductivity, and is left out of the shares of the heat and of the medians.", "Wavevectors q are in the reciprocal axes of the conventional cell."], "caution": "The crystal's structure or ground state is in some doubt; see the notes after the results.", "structure": {"cell": {"a": 4.491, "c": 6.352}, "sites": [["Mg", "4i", 0, 0.5, 0.2507], ["Ge", "1a", 0, 0, 0], ["Si", "1d", 0.5, 0.5, 0.5]], "relaxed_in": "r²SCAN", "starting_structure": "a calculated one from the Open Quantum Materials Database"}, "values": {"conductivity_W_per_m_K": 7.8, "conductivity_by_axis_W_per_m_K": {"a": 8.0, "b": 8.0, "c": 7.3}, "isotopically_pure_conductivity_W_per_m_K": 8.3, "conductivity_in_100_nm_grains_W_per_m_K": 5.4, "conductivity_by_axis_within_one_100_nm_grain_W_per_m_K": {"a": 5.6, "b": 5.6, "c": 5.1}, "frequency_below_which_heat_is_carried_in_100_nm_grains_cm-1": {"50%": 119, "90%": 228}, "percent_of_heat_by_the_lowest_three_branches_in_100_nm_grains": 55, "lattice_thermal_diffusivity_mm2_per_s": 4.4, "isochoric_heat_capacity_MJ_per_m3_K": 1.77, "heat_carriers": {"median_free_path_nm": 22, "median_speed_km_per_s": 3.3, "median_lifetime_ps": 6.4, "percent_of_heat_capacity_that_carries_half_the_heat": 2.1}, "frequency_below_which_heat_is_carried_cm-1": {"50%": 89, "90%": 215}, "percent_of_heat_by_frequency_cm-1": {"0 to 25": 6, "25 to 50": 18, "50 to 75": 17, "75 to 100": 14, "100 to 125": 10, "125 to 150": 5, "150 to 175": 5, "175 to 200": 10, "200 to 225": 7, "225 to 250": 4, "over 250": 4}, "percent_of_heat_by_branch": {"1": 17, "2": 26, "3": 24, "4": 2, "5": 6, "6": 2, "7 to 18": 23}, "modes_that_carry_the_most_heat": [{"branch": 2, "at": "q = (1/15, 0, 0)", "equivalent_wavevectors": 4, "frequency_cm-1": 22, "speed_km_per_s": 4.4, "lifetime_ps": 140, "percent_of_heat": 3.7}, {"branch": 3, "at": "q = (1/15, 0, 0)", "equivalent_wavevectors": 4, "frequency_cm-1": 34, "speed_km_per_s": 6.7, "lifetime_ps": 46, "percent_of_heat": 2.9}, {"branch": 3, "at": "q = (1/15, 0, 1/9)", "equivalent_wavevectors": 8, "frequency_cm-1": 52, "speed_km_per_s": 6.6, "lifetime_ps": 21, "percent_of_heat": 2.5}, {"branch": 3, "at": "q = (0, 0, 1/9)", "equivalent_wavevectors": 2, "frequency_cm-1": 40, "speed_km_per_s": 6.7, "lifetime_ps": 56, "percent_of_heat": 2.3}, {"branch": 3, "at": "q = (1/15, 1/15, 0)", "equivalent_wavevectors": 4, "frequency_cm-1": 48, "speed_km_per_s": 6.6, "lifetime_ps": 40, "percent_of_heat": 2.2}, {"branch": 2, "at": "q = (1/15, 0, 1/9)", "equivalent_wavevectors": 8, "frequency_cm-1": 33, "speed_km_per_s": 4.2, "lifetime_ps": 44, "percent_of_heat": 2.1}, {"branch": 2, "at": "q = (1/15, 1/15, 1/9)", "equivalent_wavevectors": 8, "frequency_cm-1": 39, "speed_km_per_s": 4.1, "lifetime_ps": 42, "percent_of_heat": 1.7}, {"branch": 3, "at": "q = (1/15, 1/15, 1/9)", "equivalent_wavevectors": 8, "frequency_cm-1": 61, "speed_km_per_s": 6.3, "lifetime_ps": 16, "percent_of_heat": 1.5}], "heat_capacity_weighted_anharmonic_linewidth_percent_of_frequency": 1.2, "cubic_forces_at_classical_thermal_displacements_percent_of_harmonic": 19, "four_phonon_percent_of_heat_carrying_phonons_scattering": 7, "tunnelling_percent_of_conductivity": 3}, "ground_state": {"method": "r²SCAN", "program": "dft", "energy_above_hull_meV_per_atom": 0, "magnetic_order": "none"}, "notes_on_the_results": {"notes": ["The conductivity would be 8% higher without four-phonon scattering, and 1% lower in the relaxation-time approximation.", "Our own correction for the longest sound waves, which phono3py's mesh samples poorly, gives 9% of the conductivity.", "The grains' walls are taken to scatter every phonon. The conductivity in grains includes 0.20 W/(m K) of tunnelling, which was calculated again with the walls' scattering added to the modes' widths. The values by axis within one grain include tunnelling.", "By the fitted force constants, the lowest optical mode at Γ is 153 cm⁻¹, moving the atoms mostly perpendicular to c, with 45% of its kinetic energy on Ge, 31% on Mg and 23% on Si; and the lowest mode of the waves that double the cell, at Z, is 85 cm⁻¹, moving the atoms mostly perpendicular to c, with 59% of its kinetic energy on Ge and 41% on Mg. A mode can be low because its atoms are heavy, so these shares needn't show which atom is held most loosely.", "A separate calculation of its harmonic spectrum, by frozen waves, found no imaginary mode at its own wavevectors.", "The remaining notes are on the crystal's structure and ground state.", "In r²SCAN, a gap as narrow as this crystal's is often half the real one, or less."]}, "run_times": {"this_property": ["Drawing of randomly displaced supercells: 1 s on 4 vCPUs (Intel Xeon).", "r²SCAN single point, 112 runs: from 7 s (18 atoms, 48 k-points) to 32 s (30 atoms, 80 k-points) on 16 vCPUs (AMD EPYC), summing to 28 min.", "r²SCAN DFPT permittivity and Born charges with their ground state (6 atoms, 294 k-points, further k-points of its own for the field's response): 34 s on 16 vCPUs (AMD EPYC).", "phono3py and FourPhonon, phonon Boltzmann transport with three-phonon scattering and randomly sampled four-phonon processes, after a fit of force constants to given forces (6 atoms, 2,025 three-phonon q-points): 4.0 min on 16 vCPUs (Intel Xeon).", "Together these used 8.8 vCPU-hours."]}}